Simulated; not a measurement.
{"film": "hydrogenated amorphous silicon carbide (SiC:H) with 42% H", "gas": "NH₃", "bond": "Si–H", "reaction": "Si–H + NH₃ → Si–NH₂ + H₂", "method": "Plane-wave PAW DFT in VASP 6.6.1, at Γ, in fixed periodic cells with one molecule and no spin. The learned potential PET-MAD, with D3(BJ), proposed paths from each bond's roomiest sides, chose the bonds that DFT repeats, and chose the optimiser's steps. r²SCAN+rVV10 converged every minimum and saddle on its own forces at 400 eV, and relaxed down both sides of each saddle. Vibrations, and the energies that an outcome or a doubt quotes, are also at those settings. The other energies are single points at those structures, at 600 eV and with harder PAW datasets for most non-metals, in r²SCAN+rVV10, r²SCAN, rev-vdW-DF2 and PBE0-D3(BJ), of which the last three may prefer other structures. The top and the products were also tried as a triplet and with opposed spins, in r²SCAN+rVV10.", "cells": "The film is modelled by 5 periodic cells, with no surface, which were chosen from 12 for a low energy and a wide gap. Each was built from chosen groups, with no dangling bond, by Wooten, Winer and Weaire's bond switching on our own rough springs, at a chosen 1.95 g/cm³, so its chemistry is assumed, and a deposited film has more defects. The learned potential PET-MAD-S 1.6 then relaxed each, with or without a brief anneal, and kept whichever of 70 or more local disturbances lowered it, and r²SCAN+rVV10 relaxed it to zero stress. This record uses 3 of them, with their atoms relaxed again in VASP.", "atoms_in_a_cell": {"Si": 40, "C": 44, "H": 60}, "check_against_measurements": "These reactions missed our check against the literature, which is thin, and covers only H₂O and H₂ at Si–O, Ge–O, Si–Si and Si–N. With zero-point energies, r²SCAN+rVV10's lowest energies of reaction were 0.5 to 1.6 eV under four measured enthalpies, in silica, a sodium silicate and amorphous silicon, with one sign right. That mean error of 1.1 eV, or 530% of their size, misses both our first mark of 35% and the looser 0.3 eV that replaced it. Looking afterwards, we found each measured value between our lowest and typical ones, so these quickly made cells' most strained bonds are probably weaker than those that such measurements see. Only two of three measured orders were right, as H₂ came out harder to free from silicon than from its nitride. Two barriers met their mark of 25% on average, which says little: H₂'s release from silicon was 36% too high, and SiO₂'s typical barrier for H₂O matched a value that a model only extrapolates from the growth of cracks.", "known_errors": "In 14 such reactions of small molecules, all four functionals put the top too low against CCSD(T), by 0.16 to 0.23 eV on average (12 to 18%). So their agreement doesn't bound the error, and a rate may be 10³ to 10⁴ times too high at 25 °C, though tunnelling would raise the true one. Their energies of reaction were 0.03 to 0.05 eV off (4 to 8%). At 26 bonds in films, none of them a sulphide or selenide, our second DFT code agreed in r²SCAN+rVV10 to about 0.01 eV (1 to 2%). So did a 2×2×2 mesh, but for In₂O₃ and silicon's Si–Si, where it was 0.05 to 0.08 eV higher (3 to 13%). The search can miss the molecule's lowest pose near a bond, which leaves a barrier too low. The rest is by the learned potential. In a cell twice as wide, tops moved by 0.05 eV on average (3%) and products by 0.08 eV (13%), mostly down. The choice of random bonds leaves a typical value unsure by about 0.2 eV (11% of a top, and 27% of an energy of reaction), and a lowest value depends on these cells' few most strained bonds. In eight cases of silicon's compounds with no metal, a search with twice the effort moved no lowest or median top or energy of reaction by over 0.07 eV (7% of their mean size).", "definitions": "The molecule H–Y splits across one of the film's bonds M–X, to give M–Y and X–H. Here M is Si, X is H, and Y is the molecule's N. Energies over the free gas include the strain of making room in a cell of fixed volume, which a surface would spare, and which can outweigh the bonds' own energies in a dense film or for a large molecule. The molecule reacts alone, inside the film. A second molecule, a surface, a charge or a radical can lower the barrier greatly. Other reactions, as where H goes to an atom that isn't bonded to M, weren't searched, and may be easier or end lower. These products too may lie lower once they have moved further apart. The top is the path's highest saddle, and the barrier counts from the lowest minimum found before it, which is usually the intact molecule near the bond or bound to M. Its way through the film to that minimum isn't included, and may be the slower step. The potential also proposed other forms of the molecule and of the products near the path's two ends, and the ways between those and the path weren't followed. The energy of reaction is that of the products' lowest form found, with the molecule that leaves taken to the gas. Where the film relaxed lower once the gas was taken away, energies count from that. Rates are for one bond, by harmonic transition-state theory, with no tunnelling or back reaction. Only the molecule, M, X and X's own H vibrate, none more softly than 60 cm⁻¹. A prefactor goes with the barrier as given, and so holds the zero-point term. The rate at 1 bar is the rate once there times the chance that a molecule is there, in equilibrium with an ideal gas, and free energies have each gas at 1 bar. The film needn't last at these temperatures.", "search": "The cells have 54 such bonds. The potential searched 24 at random, and 24 more whose tops or products were their cell's lowest in a quicker look at the rest. At the random ones it found a saddle at 22, products that didn't last at 1 and other bonds reacting too or instead at 1. Those counts aren't DFT's. At each bond with a barrier the potential then tried eight more poses of the intact molecule, and any in which the film had moved far or settled was passed over. DFT relaxed the lowest if it looked likely to add at least 0.08 eV and a tenth to the barrier, beyond any lasting change of the film at the path's start. ", "summary_eV": {"the lowest top over the free gas": {"r²SCAN+rVV10": 1.03, "r²SCAN": 1.3, "rev-vdW-DF2": 1.07, "PBE0-D3(BJ)": 1.03}, "the barrier at the bond with the lowest top": {"r²SCAN+rVV10": 1.4, "r²SCAN": 1.42, "rev-vdW-DF2": 1.38, "PBE0-D3(BJ)": 1.4}, "the lowest energy of reaction": {"r²SCAN+rVV10": -0.46, "r²SCAN": -0.3, "rev-vdW-DF2": -0.4, "PBE0-D3(BJ)": -0.39}, "a typical top over the free gas": {"r²SCAN+rVV10": 2.01, "r²SCAN": 2.28, "rev-vdW-DF2": 2.03, "PBE0-D3(BJ)": 1.92, "note": "It's over 3 bonds. A doubt at one of them: The path's stretches weren't all joined by saddles' own descents, so it may have a further hump."}, "a typical barrier": {"r²SCAN+rVV10": 2.16, "r²SCAN": 2.17, "rev-vdW-DF2": 2.08, "PBE0-D3(BJ)": 2.07, "note": "It's over 3 bonds. A doubt at one of them: The path's stretches weren't all joined by saddles' own descents, so it may have a further hump."}, "a typical energy of reaction": {"r²SCAN+rVV10": 0.01, "r²SCAN": 0.17, "rev-vdW-DF2": 0.07, "PBE0-D3(BJ)": 0.06, "note": "It's over 3 bonds."}}, "methods_agree_on": {"the sign of the lowest energy of reaction": true, "the sign of a typical energy of reaction": true, "the order of the bonds' tops": true, "the order of their energies of reaction": true}, "bonds": [{"cell": 1, "atoms_M_and_X": [6, 102], "chosen_for": "being typical", "outcome": "The path has one saddle. The barrier counts from another minimum of the molecule's, which lies 2.37 eV under the path's start.", "over_the_free_gas_and_the_bare_film_eV": {"before the top": {"r²SCAN+rVV10": -0.22, "r²SCAN": 0.07, "rev-vdW-DF2": -0.13, "PBE0-D3(BJ)": -0.23}, "top": {"r²SCAN+rVV10": 2.23, "r²SCAN": 2.51, "rev-vdW-DF2": 2.25, "PBE0-D3(BJ)": 2.12}, "products": {"r²SCAN+rVV10": 0.28, "r²SCAN": 0.45, "rev-vdW-DF2": 0.32, "PBE0-D3(BJ)": 0.33}}, "barrier_eV": {"r²SCAN+rVV10": 2.45, "r²SCAN": 2.44, "rev-vdW-DF2": 2.38, "PBE0-D3(BJ)": 2.36}, "r²SCAN+rVV10": {"zero-point_energies_to_add_eV": {"before the top": 0.07, "top": 0.01, "products": -0.17}, "top's_imaginary_wavenumber_with_the_rest_of_the_film_held_per_cm": 455, "bare_film": {"M's_neighbours_Å": "H 1.48, C 1.95, Si 2.33, Si 2.40", "X's_neighbours_Å": "Si 1.48", "distances_Å": {"M–X": 1.48}, "Bader_charges": {"M": 1.09, "X": -0.66}, "gap_at_Γ_eV": {"r²SCAN+rVV10": 3.16, "PBE0-D3(BJ)": 4.57}}, "before the top": {"distances_Å": {"M–X": 1.49, "M–Y": 4.45, "Y–H": 1.02, "X–H": 3.37}, "Bader_charges": {"M": 1.1, "X": -0.66, "Y": -1.19, "H": 0.39}, "Y's_neighbours_Å": "H 1.02, H 1.02, H 1.02", "gap_at_Γ_eV": {"r²SCAN+rVV10": 3.18, "PBE0-D3(BJ)": 4.59}}, "top": {"distances_Å": {"M–X": 2.4, "M–Y": 1.85, "Y–H": 1.14, "X–H": 1.22}, "Bader_charges": {"M": 0.82, "X": -0.55, "Y": -1.5, "H": 0.41}, "gap_at_Γ_eV": {"r²SCAN+rVV10": 2.65, "PBE0-D3(BJ)": 4.02}}, "products": {"distances_Å": {"M–Y": 1.74}, "Bader_charges": {"M": 1.23, "Y": -1.6}, "Y's_neighbours_Å": "H 1.01, H 1.01, Si 1.74", "gap_at_Γ_eV": {"r²SCAN+rVV10": 2.98, "PBE0-D3(BJ)": 4.41}}, "atoms_about_M_at_the_top_Å": "Si(M) 0.00 0.00 0.00; N(Y) 0.95 -0.42 1.53; C -0.65 -1.45 -1.10; H(H) 1.88 -0.63 0.90; Si 1.85 0.67 -1.22; Si -1.60 1.72 0.17; H 1.00 0.41 2.12; H(X) 2.26 -0.77 -0.24; H 0.74 -1.22 2.11; H 1.60 -2.32 0.39; H -0.22 1.63 2.33; Si -2.38 -0.70 -1.42; C -2.12 1.20 -1.54; H -1.04 -1.41 2.31; C 2.01 -0.54 -2.71; C 1.05 -3.24 0.58; C 3.36 1.38 -0.30; H 2.10 1.00 3.31; H 2.94 -1.12 -2.66; H 3.82 -2.24 0.32; H 3.60 -1.77 2.22; Si 4.70 0.09 -0.10; H 4.23 -1.94 -1.35; C 4.55 -1.75 -0.32", "rates": {"25 °C": {"log10_prefactor_per_s": 12.8, "log10_rate_once_there_per_s": -28.6, "log10_rate_at_1_bar_per_s": -32.9, "its_range_over_the_methods": [-37.6, -31.2], "free_energy_of_reaction_eV": 0.25}, "400 °C": {"log10_prefactor_per_s": 11.9, "log10_rate_once_there_per_s": -6.4, "log10_rate_at_1_bar_per_s": -12.2, "its_range_over_the_methods": [-14.2, -11.4], "free_energy_of_reaction_eV": 0.36}, "900 °C": {"log10_prefactor_per_s": 11.6, "log10_rate_once_there_per_s": 1.1, "log10_rate_at_1_bar_per_s": -4.9, "its_range_over_the_methods": [-6.1, -4.5], "free_energy_of_reaction_eV": 0.44}}}, "doubts": ["Some of these results are doubtful; see the notes after them."], "notes_on_the_results": {"doubts": ["The path's stretches weren't all joined by saddles' own descents, so it may have a further hump."]}}, {"cell": 2, "atoms_M_and_X": [20, 92], "chosen_for": "low products", "outcome": "The path has one saddle. The barrier counts from another minimum of the molecule's, which lies 0.57 eV under the path's start.", "over_the_free_gas_and_the_bare_film_eV": {"before the top": {"r²SCAN+rVV10": 0.28, "r²SCAN": 0.53, "rev-vdW-DF2": 0.43, "PBE0-D3(BJ)": 0.23}, "top": {"r²SCAN+rVV10": 1.71, "r²SCAN": 1.96, "rev-vdW-DF2": 1.81, "PBE0-D3(BJ)": 1.66}, "products": {"r²SCAN+rVV10": -0.41, "r²SCAN": -0.24, "rev-vdW-DF2": -0.33, "PBE0-D3(BJ)": -0.39}}, "barrier_eV": {"r²SCAN+rVV10": 1.43, "r²SCAN": 1.43, "rev-vdW-DF2": 1.39, "PBE0-D3(BJ)": 1.43}, "r²SCAN+rVV10": {"zero-point_energies_to_add_eV": {"before the top": 0.1, "top": -0.01, "products": -0.14}, "top's_imaginary_wavenumber_with_the_rest_of_the_film_held_per_cm": 544, "bare_film": {"M's_neighbours_Å": "H 1.50, C 1.85, C 1.89, C 1.94", "X's_neighbours_Å": "Si 1.50", "distances_Å": {"M–X": 1.5}, "Bader_charges": {"M": 2.71, "X": -0.66}, "gap_at_Γ_eV": {"r²SCAN+rVV10": 3.07, "PBE0-D3(BJ)": 4.47}}, "before the top": {"distances_Å": {"M–X": 1.5, "M–Y": 3.55, "Y–H": 1.02, "X–H": 3.61}, "Bader_charges": {"M": 2.71, "X": -0.67, "Y": -1.19, "H": 0.4}, "Y's_neighbours_Å": "H 1.02, H 1.02, H 1.02", "gap_at_Γ_eV": {"r²SCAN+rVV10": 3.06, "PBE0-D3(BJ)": 4.47}}, "top": {"distances_Å": {"M–X": 2.73, "M–Y": 1.78, "Y–H": 1.28, "X–H": 0.95}, "Bader_charges": {"M": 2.84, "X": -0.5, "Y": -1.5, "H": 0.35}, "other_bonds_changed": {"made": {"Si–H(X)": 1}}, "gap_at_Γ_eV": {"r²SCAN+rVV10": 2.91, "PBE0-D3(BJ)": 4.31}}, "products": {"distances_Å": {"M–Y": 1.77}, "Bader_charges": {"M": 2.85, "Y": -1.63}, "Y's_neighbours_Å": "H 1.02, H 1.02, Si 1.77", "gap_at_Γ_eV": {"r²SCAN+rVV10": 3.01, "PBE0-D3(BJ)": 4.43}}, "atoms_about_M_at_the_top_Å": "Si(M) 0.00 0.00 0.00; N(Y) 0.66 -0.83 -1.44; C 1.42 1.13 0.23; C -0.26 -1.10 1.48; C -1.75 0.60 -0.55; H(H) -0.10 -1.86 -1.35; H 2.14 0.51 0.76; H 1.64 -1.06 -1.31; H 0.57 -0.29 -2.30; H 1.86 1.45 -0.71; H -1.84 0.55 -1.64; H(X) -0.73 -2.44 -0.96; Si -1.17 0.37 2.52; H 0.29 2.25 -1.67; C -0.96 2.09 1.74; Si 0.84 2.47 1.33; Si -1.32 -2.68 0.66; C -2.93 -2.18 -0.17; H -1.47 -0.83 -3.30; H -2.82 -2.14 -1.26; H 1.84 -1.71 -3.07; H -0.04 -0.23 -4.18; H -0.01 -4.36 -0.66; C -0.76 -4.42 0.13; H -2.04 -3.48 -2.30; H 1.68 -4.25 -1.27; C -2.29 -4.54 -2.44", "rates": {"25 °C": {"log10_prefactor_per_s": 14.3, "log10_rate_once_there_per_s": -9.8, "log10_rate_at_1_bar_per_s": -23.6, "its_range_over_the_methods": [-27.9, -22.8], "free_energy_of_reaction_eV": -0.39}, "400 °C": {"log10_prefactor_per_s": 13.2, "log10_rate_once_there_per_s": 2.5, "log10_rate_at_1_bar_per_s": -7.8, "its_range_over_the_methods": [-9.7, -7.4], "free_energy_of_reaction_eV": -0.25}, "900 °C": {"log10_prefactor_per_s": 12.9, "log10_rate_once_there_per_s": 6.7, "log10_rate_at_1_bar_per_s": -2.2, "its_range_over_the_methods": [-3.3, -2.0], "free_energy_of_reaction_eV": -0.12}}}}, {"cell": 3, "atoms_M_and_X": [6, 97], "chosen_for": "being typical", "outcome": "The path has one saddle. The barrier counts from another minimum of the molecule's, which lies 0.05 eV under the path's start.", "over_the_free_gas_and_the_bare_film_eV": {"before the top": {"r²SCAN+rVV10": -0.09, "r²SCAN": 0.18, "rev-vdW-DF2": 0.01, "PBE0-D3(BJ)": -0.06}, "top": {"r²SCAN+rVV10": 1.96, "r²SCAN": 2.23, "rev-vdW-DF2": 1.96, "PBE0-D3(BJ)": 1.81}, "products": {"r²SCAN+rVV10": -0.04, "r²SCAN": 0.12, "rev-vdW-DF2": 0.0, "PBE0-D3(BJ)": 0.0}}, "barrier_eV": {"r²SCAN+rVV10": 2.05, "r²SCAN": 2.05, "rev-vdW-DF2": 1.95, "PBE0-D3(BJ)": 1.87}, "r²SCAN+rVV10": {"zero-point_energies_to_add_eV": {"before the top": 0.07, "top": -0.06, "products": -0.16}, "top's_imaginary_wavenumber_with_the_rest_of_the_film_held_per_cm": 1214, "bare_film": {"M's_neighbours_Å": "H 1.48, H 1.49, C 1.86, C 1.86", "X's_neighbours_Å": "Si 1.49", "distances_Å": {"M–X": 1.49}, "Bader_charges": {"M": 2.69, "X": -0.68}, "gap_at_Γ_eV": {"r²SCAN+rVV10": 2.92, "PBE0-D3(BJ)": 4.32}}, "before the top": {"distances_Å": {"M–X": 1.5, "M–Y": 3.8, "Y–H": 1.02, "X–H": 2.31}, "Bader_charges": {"M": 2.69, "X": -0.68, "Y": -1.17, "H": 0.39}, "Y's_neighbours_Å": "H 1.02, H 1.02, H 1.02", "gap_at_Γ_eV": {"r²SCAN+rVV10": 2.9, "PBE0-D3(BJ)": 4.3}}, "top": {"distances_Å": {"M–X": 2.03, "M–Y": 1.85, "Y–H": 1.19, "X–H": 1.16}, "Bader_charges": {"M": 2.78, "X": -0.52, "Y": -1.52, "H": 0.41}, "gap_at_Γ_eV": {"r²SCAN+rVV10": 2.86, "PBE0-D3(BJ)": 4.26}}, "products": {"distances_Å": {"M–Y": 1.72}, "Bader_charges": {"M": 2.84, "Y": -1.62}, "Y's_neighbours_Å": "H 1.01, H 1.02, Si 1.72", "gap_at_Γ_eV": {"r²SCAN+rVV10": 2.89, "PBE0-D3(BJ)": 4.29}}, "atoms_about_M_at_the_top_Å": "Si(M) 0.00 0.00 0.00; H -0.89 0.76 0.93; C -0.77 -1.67 -0.02; C -0.11 0.98 -1.57; N(Y) 1.42 0.15 1.19; H(H) 1.99 -0.27 0.24; H(X) 1.73 -0.73 -0.79; H 1.36 -0.57 1.92; H 1.57 1.06 1.62; Si -2.42 -1.22 -0.86; Si 0.57 -2.81 -0.93; Si 1.53 1.20 -2.42; H -0.16 2.00 2.42; H 0.57 -1.57 -3.08; H 3.40 0.96 -0.80; Si 2.14 -2.96 0.85; H 1.81 0.07 -3.32; C 1.17 -2.40 -2.68; H 2.16 -1.95 -2.54; C 3.13 1.67 -1.59; H 3.11 2.01 1.37; H 3.71 -0.95 1.29; C 3.73 -2.05 1.35", "rates": {"25 °C": {"log10_prefactor_per_s": 13.9, "log10_rate_once_there_per_s": -20.7, "log10_rate_at_1_bar_per_s": -27.1, "its_range_over_the_methods": [-31.7, -24.6], "free_energy_of_reaction_eV": -0.06}, "400 °C": {"log10_prefactor_per_s": 12.5, "log10_rate_once_there_per_s": -2.8, "log10_rate_at_1_bar_per_s": -9.3, "its_range_over_the_methods": [-11.3, -8.2], "free_energy_of_reaction_eV": 0.06}, "900 °C": {"log10_prefactor_per_s": 12.1, "log10_rate_once_there_per_s": 3.3, "log10_rate_at_1_bar_per_s": -3.0, "its_range_over_the_methods": [-4.2, -2.4], "free_energy_of_reaction_eV": 0.16}}}}, {"cell": 3, "atoms_M_and_X": [9, 100], "chosen_for": "a low top", "outcome": "The path has one saddle. With the rest of the film held, the reacting atoms have no unstable vibration at the top, so their softest stands in for it, and any rate is rougher.", "over_the_free_gas_and_the_bare_film_eV": {"before the top": {"r²SCAN+rVV10": -0.29, "r²SCAN": -0.04, "rev-vdW-DF2": -0.2, "PBE0-D3(BJ)": -0.27}, "top": {"r²SCAN+rVV10": 1.5, "r²SCAN": 1.75, "rev-vdW-DF2": 1.54, "PBE0-D3(BJ)": 1.48}, "products": {"r²SCAN+rVV10": -0.39, "r²SCAN": -0.24, "rev-vdW-DF2": -0.34, "PBE0-D3(BJ)": -0.3}}, "barrier_eV": {"r²SCAN+rVV10": 1.79, "r²SCAN": 1.8, "rev-vdW-DF2": 1.74, "PBE0-D3(BJ)": 1.75}, "r²SCAN+rVV10": {"zero-point_energies_to_add_eV": {"before the top": 0.07, "top": 0.11, "products": -0.18}, "bare_film": {"M's_neighbours_Å": "H 1.50, C 1.87, C 1.91, C 1.91", "X's_neighbours_Å": "Si 1.50", "distances_Å": {"M–X": 1.5}, "Bader_charges": {"M": 2.7, "X": -0.67}, "gap_at_Γ_eV": {"r²SCAN+rVV10": 2.92, "PBE0-D3(BJ)": 4.32}}, "before the top": {"distances_Å": {"M–X": 1.5, "M–Y": 3.3, "Y–H": 1.02, "X–H": 2.24}, "Bader_charges": {"M": 2.71, "X": -0.67, "Y": -1.2, "H": 0.4}, "Y's_neighbours_Å": "H 1.02, H 1.02, H 1.02", "gap_at_Γ_eV": {"r²SCAN+rVV10": 2.95, "PBE0-D3(BJ)": 4.34}}, "top": {"distances_Å": {"M–X": 2.37, "M–Y": 1.87, "Y–H": 1.04, "X–H": 1.66}, "Bader_charges": {"M": 2.79, "X": -0.68, "Y": -1.44, "H": 0.48}, "other_bonds_changed": {"made": {"Si–H(X)": 1}}, "gap_at_Γ_eV": {"r²SCAN+rVV10": 2.71, "PBE0-D3(BJ)": 4.15}}, "products": {"distances_Å": {"M–Y": 1.74}, "Bader_charges": {"M": 2.84, "Y": -1.58}, "Y's_neighbours_Å": "H 1.02, H 1.02, Si 1.74", "gap_at_Γ_eV": {"r²SCAN+rVV10": 2.94, "PBE0-D3(BJ)": 4.34}}, "atoms_about_M_at_the_top_Å": "Si(M) 0.00 0.00 0.00; C 0.15 1.57 0.99; N(Y) 1.78 -0.45 -0.40; C -0.87 -1.51 0.71; C -0.54 0.51 -1.74; H(H) 2.08 -0.89 0.49; H(X) 1.16 -0.87 1.88; H 2.35 0.38 -0.57; H 0.93 2.20 0.54; H -0.89 1.55 -1.69; H -0.78 2.15 0.92; H 1.91 -1.09 -1.19; H 0.30 0.48 -2.45; H 0.40 1.43 2.04; Si -2.63 -0.91 0.94; Si -0.70 -2.86 -0.57; Si 0.11 -2.02 2.34; H 0.76 -2.98 -0.74; H 0.05 -0.04 3.89; H 2.32 -3.25 -0.32; C -0.37 -1.06 3.87; H 2.33 -1.75 -2.79; H 3.76 -1.17 0.98; H 1.73 -3.60 1.33; C 1.62 -3.26 2.36; H 2.74 -0.87 3.25; Si 3.12 -2.27 2.91; C 4.36 -1.95 1.49", "rates": {"25 °C": {"log10_prefactor_per_s": 11.0, "log10_rate_once_there_per_s": -19.3, "log10_rate_at_1_bar_per_s": -22.2, "its_range_over_the_methods": [-26.4, -21.8], "free_energy_of_reaction_eV": -0.43}, "400 °C": {"log10_prefactor_per_s": 10.9, "log10_rate_once_there_per_s": -2.5, "log10_rate_at_1_bar_per_s": -7.3, "its_range_over_the_methods": [-9.2, -7.2], "free_energy_of_reaction_eV": -0.34}, "900 °C": {"log10_prefactor_per_s": 10.9, "log10_rate_once_there_per_s": 3.2, "log10_rate_at_1_bar_per_s": -2.1, "its_range_over_the_methods": [-3.2, -2.0], "free_energy_of_reaction_eV": -0.28}}}}, {"cell": 3, "atoms_M_and_X": [13, 93], "chosen_for": "being typical", "outcome": "The path has one saddle.", "over_the_free_gas_and_the_bare_film_eV": {"before the top": {"r²SCAN+rVV10": -0.14, "r²SCAN": 0.11, "rev-vdW-DF2": -0.04, "PBE0-D3(BJ)": -0.14}, "top": {"r²SCAN+rVV10": 1.85, "r²SCAN": 2.11, "rev-vdW-DF2": 1.87, "PBE0-D3(BJ)": 1.84}, "products": {"r²SCAN+rVV10": -0.2, "r²SCAN": -0.05, "rev-vdW-DF2": -0.11, "PBE0-D3(BJ)": -0.16}}, "barrier_eV": {"r²SCAN+rVV10": 1.99, "r²SCAN": 2.0, "rev-vdW-DF2": 1.91, "PBE0-D3(BJ)": 1.98}, "r²SCAN+rVV10": {"zero-point_energies_to_add_eV": {"before the top": 0.06, "top": -0.05, "products": -0.16}, "top's_imaginary_wavenumber_with_the_rest_of_the_film_held_per_cm": 1346, "bare_film": {"M's_neighbours_Å": "H 1.49, C 1.92, C 1.95, Si 2.21", "X's_neighbours_Å": "Si 1.49", "distances_Å": {"M–X": 1.49}, "Bader_charges": {"M": 1.71, "X": -0.66}, "gap_at_Γ_eV": {"r²SCAN+rVV10": 2.92, "PBE0-D3(BJ)": 4.32}}, "before the top": {"distances_Å": {"M–X": 1.49, "M–Y": 3.57, "Y–H": 1.02, "X–H": 2.53}, "Bader_charges": {"M": 1.7, "X": -0.66, "Y": -1.17, "H": 0.4}, "Y's_neighbours_Å": "H 1.02, H 1.02, H 1.02", "gap_at_Γ_eV": {"r²SCAN+rVV10": 2.94, "PBE0-D3(BJ)": 4.33}}, "top": {"distances_Å": {"M–X": 1.82, "M–Y": 1.88, "Y–H": 1.28, "X–H": 1.04}, "Bader_charges": {"M": 1.66, "X": -0.49, "Y": -1.48, "H": 0.37}, "gap_at_Γ_eV": {"r²SCAN+rVV10": 2.92, "PBE0-D3(BJ)": 4.33}}, "products": {"distances_Å": {"M–Y": 1.72}, "Bader_charges": {"M": 1.74, "Y": -1.58}, "Y's_neighbours_Å": "H 1.02, H 1.02, Si 1.72", "gap_at_Γ_eV": {"r²SCAN+rVV10": 2.94, "PBE0-D3(BJ)": 4.34}}, "atoms_about_M_at_the_top_Å": "Si(M) 0.00 0.00 0.00; H(X) -1.62 -0.76 -0.33; N(Y) 0.28 -1.53 -1.07; H(H) -0.97 -1.41 -0.80; C 1.90 0.24 0.46; C -1.04 0.83 1.54; Si -0.61 1.90 -0.96; H -0.38 -1.74 1.40; H 2.42 -0.25 -0.37; H 0.56 -1.32 -2.02; H 0.88 -2.26 -0.69; Si -0.69 -0.72 2.47; C 0.48 2.88 0.24; H -1.71 -0.58 -2.49; C -2.57 1.89 -0.58; Si -2.91 1.09 1.19; H -2.47 -2.22 0.83; C -2.15 0.21 -3.11; H -0.47 -3.72 -0.70; H -3.67 -1.22 -1.30; H 2.30 -2.61 -2.52; H -2.19 -4.01 -0.59", "rates": {"25 °C": {"log10_prefactor_per_s": 13.7, "log10_rate_once_there_per_s": -20.0, "log10_rate_at_1_bar_per_s": -25.2, "its_range_over_the_methods": [-29.6, -25.0], "free_energy_of_reaction_eV": -0.21}, "400 °C": {"log10_prefactor_per_s": 12.4, "log10_rate_once_there_per_s": -2.5, "log10_rate_at_1_bar_per_s": -8.3, "its_range_over_the_methods": [-10.2, -8.2], "free_energy_of_reaction_eV": -0.09}, "900 °C": {"log10_prefactor_per_s": 12.0, "log10_rate_once_there_per_s": 3.5, "log10_rate_at_1_bar_per_s": -2.3, "its_range_over_the_methods": [-3.4, -2.3], "free_energy_of_reaction_eV": 0.01}}}}, {"cell": 3, "atoms_M_and_X": [37, 87], "chosen_for": "a low top", "outcome": "The path has 2 saddles. With the rest of the film held, the reacting atoms have no unstable vibration at the top, so their softest stands in for it, and any rate is rougher.", "over_the_free_gas_and_the_bare_film_eV": {"before the top": {"r²SCAN+rVV10": -0.37, "r²SCAN": -0.13, "rev-vdW-DF2": -0.3, "PBE0-D3(BJ)": -0.36}, "top": {"r²SCAN+rVV10": 1.03, "r²SCAN": 1.3, "rev-vdW-DF2": 1.07, "PBE0-D3(BJ)": 1.03}, "products": {"r²SCAN+rVV10": -0.46, "r²SCAN": -0.3, "rev-vdW-DF2": -0.4, "PBE0-D3(BJ)": -0.39}}, "barrier_eV": {"r²SCAN+rVV10": 1.4, "r²SCAN": 1.42, "rev-vdW-DF2": 1.38, "PBE0-D3(BJ)": 1.4}, "r²SCAN+rVV10": {"zero-point_energies_to_add_eV": {"before the top": 0.05, "top": 0.09, "products": -0.17}, "each_step's_start,_saddle_and_end_over_the_path's_start,_at_the_search's_settings,_eV": [[0.0, 1.39, 1.27], [1.27, 1.3, -0.16]], "bare_film": {"M's_neighbours_Å": "H 1.49, C 1.86, C 1.90, C 1.92", "X's_neighbours_Å": "Si 1.49", "distances_Å": {"M–X": 1.49}, "Bader_charges": {"M": 2.72, "X": -0.67}, "gap_at_Γ_eV": {"r²SCAN+rVV10": 2.92, "PBE0-D3(BJ)": 4.32}}, "before the top": {"distances_Å": {"M–X": 1.49, "M–Y": 3.84, "Y–H": 1.02, "X–H": 3.8}, "Bader_charges": {"M": 2.72, "X": -0.67, "Y": -1.2, "H": 0.4}, "Y's_neighbours_Å": "H 1.02, H 1.02, H 1.02", "gap_at_Γ_eV": {"r²SCAN+rVV10": 2.93, "PBE0-D3(BJ)": 4.33}}, "top": {"distances_Å": {"M–X": 1.99, "M–Y": 1.89, "Y–H": 1.02, "X–H": 2.09}, "Bader_charges": {"M": 2.79, "X": -0.67, "Y": -1.41, "H": 0.49}, "gap_at_Γ_eV": {"r²SCAN+rVV10": 3.01, "PBE0-D3(BJ)": 4.43}}, "products": {"distances_Å": {"M–Y": 1.72}, "Bader_charges": {"M": 2.88, "Y": -1.64}, "Y's_neighbours_Å": "H 1.01, H 1.01, Si 1.72", "gap_at_Γ_eV": {"r²SCAN+rVV10": 2.94, "PBE0-D3(BJ)": 4.34}}, "atoms_about_M_at_the_top_Å": "Si(M) 0.00 0.00 0.00; C 1.65 -0.53 0.68; N(Y) -1.50 -1.15 -0.02; C -0.80 1.71 0.17; C 0.27 -0.13 -1.87; H(X) -0.33 -0.40 1.92; H -1.80 1.42 0.54; H -2.16 -0.89 -0.75; H -1.22 -2.12 -0.21; H(H) -1.98 -1.17 0.89; H 0.79 -1.05 -2.16; H -0.66 -0.09 -2.46; Si 2.59 1.07 0.68; Si 1.19 -1.12 2.47; Si 1.24 1.41 -2.30; H 0.16 2.11 2.73; C 0.64 -2.94 2.41; H -1.06 -3.87 -1.10; H -3.01 -2.93 0.76; H -0.16 0.04 4.27; C 0.80 -0.49 4.22; H -4.80 -0.78 1.15", "rates": {"25 °C": {"log10_prefactor_per_s": 10.7, "log10_rate_once_there_per_s": -13.0, "log10_rate_at_1_bar_per_s": -13.9, "its_range_over_the_methods": [-18.2, -13.9], "free_energy_of_reaction_eV": -0.49}, "400 °C": {"log10_prefactor_per_s": 10.6, "log10_rate_once_there_per_s": 0.1, "log10_rate_at_1_bar_per_s": -3.4, "its_range_over_the_methods": [-5.4, -3.4], "free_energy_of_reaction_eV": -0.39}, "900 °C": {"log10_prefactor_per_s": 10.5, "log10_rate_once_there_per_s": 4.5, "log10_rate_at_1_bar_per_s": 0.2, "its_range_over_the_methods": [-0.9, 0.2], "free_energy_of_reaction_eV": -0.32}}}}], "run_times": ["r²SCAN+rVV10 relaxation of the film alone, in VASP, 3 runs (144 atoms): 176 to 213 s each on 16 vCPUs (AMD EPYC, Intel Xeon).", "a search for the reaction's paths with the learned potential PET-MAD and D3(BJ), 3 runs (148 atoms): 7,670 to 8,220 s each on 8 vCPUs (Intel Xeon).", "r²SCAN+rVV10 search for the saddle and its two sides, in VASP, with the learned potential PET-MAD choosing the steps, 6 runs (148 atoms): 2,046 to 4,156 s each on 16 vCPUs (AMD EPYC, Intel Xeon).", "r²SCAN+rVV10 relaxation of the products, in VASP, with the learned potential PET-MAD choosing the steps, 12 runs (146 atoms): 130 to 358 s each on 16 vCPUs (AMD EPYC).", "r²SCAN+rVV10 relaxation of the film once the gas is taken out, in VASP, with the learned potential PET-MAD choosing the steps, 6 runs (144 atoms): 184 to 452 s each on 16 vCPUs (AMD EPYC, Intel Xeon).", "a search for the molecule's other poses with the learned potential PET-MAD and D3(BJ), 6 runs (148 atoms): 61 to 160 s each on 4 vCPUs (AMD EPYC).", "single points in r²SCAN+rVV10, then rev-vdW-DF2, then r²SCAN, then PBE0-D3(BJ), in VASP, 23 runs (2 to 148 atoms): 162 to 1,446 s each on 16 vCPUs (AMD EPYC, Intel Xeon).", "r²SCAN+rVV10 vibrations of the reacting atoms, by finite differences, in VASP, 24 runs (144 to 148 atoms): 424 to 2,136 s each on 16 vCPUs (AMD EPYC, Intel Xeon).", "r²SCAN+rVV10 single points with no spin, opposed spins and as a triplet, in VASP, 12 runs (146 to 148 atoms): 392 to 846 s each on 16 vCPUs (AMD EPYC, Intel Xeon).", "r²SCAN+rVV10 relaxation of the intact molecule, in VASP, with the learned potential PET-MAD choosing the steps (148 atoms): 87 s on 16 vCPUs (AMD EPYC).", "r²SCAN+rVV10 relaxation and vibrations of the free gas, in VASP, 2 runs (2 to 4 atoms): 198 to 650 s each on 16 vCPUs (AMD EPYC, Intel Xeon)."]}